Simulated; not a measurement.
{"formula": "SrSc2F8", "space_group": "C2/m", "property": "point defect", "of": {"defect": "interstitial Sc"}, "method": {"name": "HSE06 supercell at one k-point, with the atoms held where r²SCAN left them after a search in PBEsol, and corrected for its size", "program": "VASP 6.6.1, with our DFT code for the band gap and the permittivities, and pydefect 0.10.1 for the correction"}, "notes": ["Charges from +3 to −1 were calculated, in a supercell of 66 atoms whose images lie 9.5 Å apart. There, at one mean-value k-point, away from Γ, VASP relaxed 15 defect structures with PBEsol, and then, with r²SCAN, the best at each charge that the defect held. A relaxation stops, often at its first step in the second functional, once it is predicted to gain under 4 meV more in the first or 8 meV in the second, and that gain is counted. One that runs out of steps may have up to 50 meV left. The size correction (after Kumagai and Oba) uses a static permittivity of 10.9 to 13.7 by axis.", "VASP then ran HSE06 on four of the defect's structures and on the perfect cell, with the atoms held. Those are the states that were stable in r²SCAN or might become so, with any other spin that lay lowest in PBEsol but that neither of the two could hold, and the hybrid hasn't tested any other charge. The valence-band top is the perfect cell's highest level, moved by r²SCAN's step from its k-point to the true top, and the gap of 8.1 eV is HSE06's by our DFT code.", "Where Sc has a partly filled d or f shell, its levels are less sure, since its structures and spins come from semilocal functionals, and a hybrid too can misplace such a shell.", "Each charge's spin was chosen at a k-point that splits degenerate levels, and in PBEsol unless another came close there, so a higher one may be the true one. Only its likeliest places were calculated, so a lower one may have been missed. Only the nearest neighbours are listed, so longer bonds may be left out.", "The remaining notes are on the crystal's structure and ground state.", "The gap of a halide in r²SCAN is typically 25 to 35% too narrow, by our tests."], "caution": "Some of these results are doubtful; see the notes after them.", "values": {"host_band_gap_eV": 8.1, "stable_charges": [3, 2, 1, 0], "transition_levels": [{"charges": "+3/+2", "above_valence_band_eV": 6.2, "below_conduction_band_eV": 1.91}, {"charges": "+2/+1", "above_valence_band_eV": 7.21, "below_conduction_band_eV": 0.9}, {"charges": "+1/0", "above_valence_band_eV": 7.55, "below_conduction_band_eV": 0.55}]}, "structure": {"cell": {"a": 6.547, "b": 9.784, "c": 4.026, "beta": 100.07}, "sites": [["Sr", "2a", 0, 0, 0], ["Sc", "4h", 0, 0.3237, 0.5], ["F", "4g", 0, 0.2593, 0], ["F", "4i", 0.3928, 0, 0.2216], ["F", "8j", 0.1894, 0.1388, 0.5674]], "relaxed_in": "r²SCAN", "starting_structure": "a calculated one from the Alexandria database"}, "ground_state": {"method": "r²SCAN", "program": "our DFT code", "energy_above_hull_meV_per_atom": 13, "magnetic_order": "none"}, "notes_on_the_results": {"notes": ["As the Fermi level rises through the gap, the defect's charge goes from +3 to +2, then +1, then 0. (+3/+2) lies 6.20 eV above the valence-band top and 1.91 eV below the conduction-band bottom. (+2/+1) lies 7.21 eV above the valence-band top and 0.90 eV below the conduction-band bottom. (+1/0) lies 7.55 eV above the valence-band top and 0.55 eV below the conduction-band bottom. No negative state was found to be stable in the gap.", "Counting from the valence-band top, the study from r²SCAN's energies, in the same gap, has (+3/+2) at 5.99 eV; (+2/+1) at 6.93 eV; (+1/0) at 7.13 eV.", "At a charge of +3, it has 6 F at 1.95 to 2.16 Å, and one Sc atom has moved 1.6 Å away from it. At a charge of +2, with one unpaired electron and 95% of the atoms' spin on two Sc, it has 6 F at 1.99 to 2.20 Å, and one Sc atom has moved 1.3 Å away from it. At a charge of +1, with two unpaired electrons and 94% of the atoms' spin on three Sc, it has 6 F at 2.00 to 2.13 Å, and one Sc atom has moved 0.9 Å away from it. At a charge of 0, with one unpaired electron and 96% of the atoms' spin on five Sc, it has 7 F at 2.11 to 2.52 Å.", "In r²SCAN another spin lay about as low at a charge of +1 and 0. The hybrid may not have been run with that spin, so such a charge may be more stable than it seems here.", "HSE06 often makes so wide a gap too narrow, by a few tenths of an eV or, in the widest, by over 2 eV, so levels may lie further from one edge or both than is given, and one just inside the true gap may be missed."], "on_the_method": {"known_error": "This sort of defect wasn't checked systematically, but donors' levels deeper than 0.1 eV were 0.3 eV from measured ones on average, and anion vacancies' 0.5 eV."}}, "run_times": {"this_property": ["Our DFT code, r²SCAN single point (11 atoms, 80 k-points): 13 s on 4 vCPUs (Intel Xeon).", "Our DFT code, HSE06 single point with band energies (11 atoms, 45 k-points, bands at 3 k-points): 24 s on 16 vCPUs (AMD EPYC).", "Our DFT code, r²SCAN single point with band energies (11 atoms, 175 k-points, bands at 4 k-points): 20 s on 4 vCPUs (Intel Xeon).", "Our DFT code, r²SCAN DFPT Γ-point phonons, permittivity and Born charges with their ground state (11 atoms, 80 k-points, further k-points of its own for the field's response): 18 s on 16 vCPUs (AMD EPYC).", "pydefect, finite-size charge corrections, 20 runs: 2 to 3 s each on 4 vCPUs (AMD EPYC), summing to 43 s.", "Its runs, timed or not, include those on the perfect crystal, and the semilocal search for the defect's structures."]}}